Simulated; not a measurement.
{"formula": "Ba6RhPdAu", "space_group": "P-31c", "property": "plasma frequency and Fermi velocity", "method": {"name": "r²SCAN", "program": "The DFT code and BoltzTraP2 26.3.1", "known_error": "In our tests on 28 metals, its plasma frequencies missed the measured ones by 13% in the median and were mostly too high, most of all in the magnets Fe and FeSn, at 1.7 and 2.6 times the measured."}, "notes": ["BoltzTraP2 interpolated the bands from 1700 irreducible k-points. The sums over the Fermi surface are at 300 K, without spin–orbit coupling. The plasma frequency is Drude's, unscreened. All electrons are taken to have one mean free path λ, which isn't calculated. Correlations that make electrons heavier are left out."], "structure": {"cell": {"a": 7.839, "c": 15.147}, "sites": [["Ba", "12i", 0.0105, 0.3469, 0.1341], ["Rh", "2c", "1/3", "2/3", 0.25], ["Pd", "2d", "2/3", "1/3", 0.25], ["Au", "2b", 0, 0, 0]], "relaxed_in": "r²SCAN", "starting_structure": "a calculated one from the Alexandria database"}, "values": {"plasma_frequency_eV": 1.92, "rms_fermi_velocity_1e5_m_per_s": 3.18, "resistivity_times_mean_free_path_1e-16_ohm_m2": 46.5, "lowest_plasma_frequency_eV": 1.86, "highest_plasma_frequency_eV": 1.94, "resistivity_times_mean_free_path_along_best_axis_1e-16_ohm_m2": 46.3, "resistivity_times_mean_free_path_along_worst_axis_1e-16_ohm_m2": 46.5}, "ground_state": {"method": "r²SCAN", "program": "dft", "energy_above_hull_meV_per_atom": 10, "magnetic_order": "none"}, "notes_on_the_results": {"notes": ["The plasma frequency is 1.94 eV in the ab plane and 1.86 along c, with a root mean square of 1.92. On their own k-mesh, these sums have 0.62 states per eV and atom at the Fermi level.", "The resistivity times λ is 46.5 × 10⁻¹⁶ Ω m² in the ab plane and 46.3 along c, with a harmonic mean of 46.5."]}, "run_times": {"this_property": ["r²SCAN single point with band energies, 12 runs (18 atoms, 75 k-points): from 18 s (bands at 17 k-points) to 3.1 min (bands at 850 k-points) on 16 vCPUs (AMD EPYC), summing to 17 min.", "BoltzTraP2, band interpolation and Boltzmann transport, 6 runs (18 atoms, 9 bands): from 2 s (261 irreducible k-points) to 24 s (1,700 irreducible k-points) on 4 vCPUs, summing to 41 s.", "Together these used 4.5 vCPU-hours."]}}